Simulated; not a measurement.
{"defect": "a vacancy of O", "place": "2.8 Å into the orthorhombic HfO₂ from interface 2, orthorhombic HfO₂(100) over amorphous Al₂O₃", "stack": "orthorhombic HfO₂(100) on amorphous Al₂O₃", "series": ["the O vacancy in a stack of orthorhombic HfO₂(100) on amorphous Al₂O₃, by its depth at interface 2, orthorhombic HfO₂(100) over amorphous Al₂O₃"], "model": "The clean cell has 285 atoms and is 11.3 × 11.3 Å in the plane. It repeats 13 Å of orthorhombic HfO₂ and 11 Å of amorphous Al₂O₃, with no vacuum. The periodic stack has 13 Å of orthorhombic HfO₂(100), at its own lattice, and 11 Å of amorphous Al₂O₃, with two abrupt interfaces and no hydrogen. The crystal's longest axis is normal to the interfaces, so it is polarised along them, and not across them. The glass was melted and quenched between the crystal's faces, with springs to keep the crystal whole, on the learned potential NEP89, and then annealed on the learned potential PET-MAD, while a restraint kept the layers from polarising along the normal. This one was chosen from 8 that r²SCAN relaxed, by their energies, gaps, built-in fields and odd coordinations. r²SCAN aged it by keeping whichever of 280 local disturbances lowered it, and relaxed its atoms and its period. It is one model of many possible local structures.", "method": "Plane-wave PAW DFT in our DFT code, with waves that fade out about a cutoff of 510 eV and end at 561, the one k-point (¼, ¼, ¼) and 0.01 eV of Gaussian smearing. The meta-GGA r²SCAN and the screened hybrid HSE06 each relaxed all the atoms, at a fixed lattice. The learned potential PET-MAD, which knows no charge, relaxed 40 starts near this site and proposed 6 forms. Rough neutral single points, and then the relaxed states' orbitals, suggested which charges could be stable with the Fermi level between about 0.0 and 6.2 eV on HSE06's scale below. No charge past ±4 was tried, nor past ±2 in a cell that differs from the clean one only by an O atom or an added H. r²SCAN relaxed the likeliest forms, and some that were built by rule, with the charge +2, +1, 0, −1 or −2. In each charge that it held, it also relaxed any new form among the lowest two that another learned potential found from those forms and 32 or more distortions. That search had two rounds, whose starts and forms are counted together, repeats included. The second had more and other distortions, and handed up to twice as many forms to r²SCAN. HSE06 relaxed the lowest of them and further starts, with the charge +2, +1, 0, −1 or −2. Each charge's lowest state was then solved again, in every functional, with a free spin and a search for lower electronic states. A charge counts only if it stays at the defect. Its periodic images are removed by this study's own solution of Komsa and Pasquarello's model, with a Gaussian charge and a fitted dipole between layers of calculated permittivity, lined up at the far atoms. As a check, HSE06 relaxed each state again in a cell of twice the area, without that search. A layer's band edges are calculated apart, in the same functional on a k-mesh, and lined up by the potential at its inner atoms. They are the bulk material's, and lack a thin layer's confinement, though a monolayer's are those of the lone sheet. A crystal's have r²SCAN's shift from spin–orbit coupling, which nothing else has, and a glass's lie in the tails of its bands. No energy has vibrations or temperature.", "known_errors": "Against 10 measured levels of dangling bonds at Si and SiC under SiO₂, HSE06 was 0.58 eV off on average (28% of the gap). That failed our check, as it did no better between like cases than predicting no change. On Si its +1/0 levels were on average 0.31 eV too low (28%), and its 0/−1 levels 0.13 eV too high (12%). On SiC those of a C adatom over a second-layer C, which may not be the measured centre, were 2.01 eV too high (62%). Against 46 measured levels of main-group defects in bulk crystals, placed in the middle of such stacks' channels, HSE06 gave a value for 43, and was 0.13 eV off on average (7% of the gap). That missed our marks, but beat predicting no change between like cases. Against 24 measured levels of transition metals placed likewise, HSE06 was 0.18 eV off on average (13% of the gap). That passed our check. Against 9 measured levels in insulators, which are less surely assigned, HSE06 gave a value for 7, and was 0.54 eV off on average (8% of the insulator's calculated gap), mostly too low. That missed our marks, but beat predicting no change between like cases. Against 36 measured valence offsets at insulators, HSE06 was 0.73 eV off on average (36% of their size), mostly too low. That missed our marks, but beat predicting no change between like cases. HSE06's isotropic hyperfine couplings were a median of 22% from 9 measured ones. That missed our marks, but beat predicting no change between like cases. This stack's HSE06 barrier for electrons from orthorhombic HfO₂ into amorphous Al₂O₃, as a mean over its interfaces, is 0.45 eV (164%) under the difference of their measured barriers on Si, and has the opposite sign, so which side's band edge is the higher is probably wrong here. A 4×4 k-mesh moved r²SCAN's formation energies of seven defects by up to 0.03 eV (about 1%) in a stack on Si that is 12 Å wide, and a Si vacancy's by 0.18 eV (about 5%) in one of 11 Å. The search for forms had one round unless the method says two, and it can miss a lower one, above all in a glass. After one round, a harder search put some charge over 0.1 eV lower in r²SCAN in 18 of 70 random defects, by 0.55 eV on average (19% of those formation energies) and up to 1.3. After two, a third round did so in 8 of 50 others, by 0.47 eV on average (23% of those formation energies) and up to 1.0. A state with fewer than two unpaired electrons had our DFT code's light search for lower electronic states, and its standard one lowered none of 180 such states. In 139 defects, VASP's r²SCAN levels on the same structures differed by 0.02 eV on average (0.8% of the first layer's HSE06 gap).", "notes": ["In r²SCAN charge +2 lies 1.08 eV lower, by its relaxation alone, once the defect has moved to a site nearby, which isn't counted here.", "In HSE06 the valence band of amorphous Al₂O₃ reaches into the gap of orthorhombic HfO₂, to 0.53 eV, so a level or a Fermi level under that lies in that band.", "In HSE06 the conduction band of amorphous Al₂O₃ reaches into the gap of orthorhombic HfO₂, to 5.96 eV, so a level or a Fermi level over that lies in that band."], "conventions": "Edges, levels and orbitals count from each functional's own valence edge of orthorhombic HfO₂, where that layer comes nearest to the defect. A formation energy has the Fermi level there, and exchanges atoms with O₂ molecules. Atoms keep their numbers in the clean stack. The near atoms' places count from the defect's centre, with z across the layers. Each is at its periodic image nearest that, so a bond may cross the cell's edge. An IAO charge is an atom's charge in our DFT code's intrinsic atomic orbitals. A distortion includes any shift of whole layers against each other, which so small a cell can exaggerate.", "the_site_in_the_clean_stack_in_HSE06": {"atoms": [{"atom": "O106", "bonds_angstrom": ["Hf 2.103", "Hf 2.129", "Hf 2.166", "Hf 2.219"], "bond_angles_degrees": [95.7, 99.5, 111.8, 113.0, 113.5, 120.2], "iao_charge": -0.75}], "distances_between_its_neighbours_angstrom": [3.25, 3.28, 3.5, 3.57, 3.63, 3.75]}, "band_edges_eV": {"HSE06": {"orthorhombic HfO₂": {"valence": 0.0, "conduction": 6.03}, "amorphous Al₂O₃": {"valence": 0.53, "conduction": 5.96}}, "HISS": {"orthorhombic HfO₂": {"valence": 0.0, "conduction": 6.91}, "amorphous Al₂O₃": {"valence": 0.53, "conduction": 7.03}}, "TASK": {"orthorhombic HfO₂": {"valence": 0.0, "conduction": 5.81}, "amorphous Al₂O₃": {"valence": 0.62, "conduction": 6.74}}, "r²SCAN": {"orthorhombic HfO₂": {"valence": 0.0, "conduction": 4.89}, "amorphous Al₂O₃": {"valence": 0.57, "conduction": 4.95}}, "G₀W₀ from HSE06, in the bulk crystal, on HSE06's scale, with no like correction to the defect's levels": {"known_error": "G₀W₀'s edges aren't shown to be better than the hybrids'. It has no vertex terms or vibrations, its gap of Si is 1.41 eV, or 26% over the 1.12 measured at room temperature, and a start from r²SCAN made seven crystals' gaps 6 to 15% narrower.", "orthorhombic HfO₂": {"valence": -0.82, "conduction": 6.08}}}, "lowest held charges as the Fermi level rises through the gap of orthorhombic HfO₂": {"HSE06": ["+2", "0", "−1", "−2"], "HISS": ["+2", "0", "−1", "−2"], "TASK": ["+2", "0", "−1", "−2"], "r²SCAN": ["+2", "0", "−1", "−2"]}, "charge_transition_levels": [{"charges": "+2/+1", "eV": {"HSE06": 3.79, "HISS": 4.43, "TASK": 3.38, "r²SCAN": 2.99}, "against orthorhombic HfO₂": {"in the gap": ["HSE06", "HISS", "TASK", "r²SCAN"]}, "in_HSE06": {"both_charges_can_be_the_lowest": false, "mass_weighted_distortion_angstrom_root_u": 5.9, "note": "The two charges differ in their bonds, so the distortion and any relaxation energy include that rebonding, which may have a barrier.", "from the edges of orthorhombic HfO₂, eV": {"over_valence": 3.79, "under_conduction": 2.24}, "from the edges of amorphous Al₂O₃, eV": {"over_valence": 3.26, "under_conduction": 2.17}, "at the fixed atoms of charge +2": {"vertical_level_eV": 5.21, "relaxation_energy_eV": 1.42}, "at the fixed atoms of charge +1": {"vertical_level_eV": 2.18, "relaxation_energy_eV": 1.61}, "eV in a cell of twice the area": 3.77}}, {"charges": "+2/0", "eV": {"HSE06": 3.75, "HISS": 4.4, "TASK": 3.35, "r²SCAN": 2.98}, "against orthorhombic HfO₂": {"in the gap": ["HSE06", "HISS", "TASK", "r²SCAN"]}, "in_HSE06": {"both_charges_can_be_the_lowest": true, "mass_weighted_distortion_angstrom_root_u": 9.3, "note": "The two charges differ in their bonds, so the distortion and any relaxation energy include that rebonding, which may have a barrier.", "from the edges of orthorhombic HfO₂, eV": {"over_valence": 3.75, "under_conduction": 2.28}, "from the edges of amorphous Al₂O₃, eV": {"over_valence": 3.22, "under_conduction": 2.21}, "eV in a cell of twice the area": 3.73}}, {"charges": "+1/0", "eV": {"HSE06": 3.71, "HISS": 4.37, "TASK": 3.32, "r²SCAN": 2.96}, "against orthorhombic HfO₂": {"in the gap": ["HSE06", "HISS", "TASK", "r²SCAN"]}, "in_HSE06": {"both_charges_can_be_the_lowest": false, "mass_weighted_distortion_angstrom_root_u": 3.8, "from the edges of orthorhombic HfO₂, eV": {"over_valence": 3.71, "under_conduction": 2.32}, "from the edges of amorphous Al₂O₃, eV": {"over_valence": 3.18, "under_conduction": 2.25}, "at the fixed atoms of charge +1": {"vertical_level_eV": 4.81, "relaxation_energy_eV": 1.1}, "at the fixed atoms of charge 0": {"vertical_level_eV": 2.6, "relaxation_energy_eV": 1.11}, "eV in a cell of twice the area": 3.7}}, {"charges": "0/−1", "eV": {"HSE06": 5.35, "HISS": 6.1, "TASK": 4.9, "r²SCAN": 4.48}, "against orthorhombic HfO₂": {"in the gap": ["HSE06", "HISS", "TASK", "r²SCAN"]}, "in_HSE06": {"both_charges_can_be_the_lowest": true, "mass_weighted_distortion_angstrom_root_u": 3.1, "from the edges of orthorhombic HfO₂, eV": {"over_valence": 5.35, "under_conduction": 0.68}, "from the edges of amorphous Al₂O₃, eV": {"over_valence": 4.82, "under_conduction": 0.61}, "at the fixed atoms of charge 0": {"vertical_level_eV": 6.07, "relaxation_energy_eV": 0.72}, "at the fixed atoms of charge −1": {"vertical_level_eV": 4.43, "relaxation_energy_eV": 0.92}, "eV in a cell of twice the area": 5.35}}, {"charges": "−1/−2", "eV": {"HSE06": 5.59, "HISS": 6.38, "TASK": 5.38, "r²SCAN": 4.79}, "against orthorhombic HfO₂": {"in the gap": ["HSE06", "HISS", "TASK", "r²SCAN"]}, "in_HSE06": {"both_charges_can_be_the_lowest": true, "mass_weighted_distortion_angstrom_root_u": 6.8, "note": "The two charges differ in their bonds, so the distortion and any relaxation energy include that rebonding, which may have a barrier.", "from the edges of orthorhombic HfO₂, eV": {"over_valence": 5.59, "under_conduction": 0.44}, "from the edges of amorphous Al₂O₃, eV": {"over_valence": 5.06, "under_conduction": 0.38}, "at the fixed atoms of charge −1": {"vertical_level_eV": 6.14}, "at the fixed atoms of charge −2": {"vertical_level_eV": 4.56, "relaxation_energy_eV": 1.03}, "eV in a cell of twice the area": 5.54}}], "U = E(q+1) + E(q−1) − 2E(q), in eV, by q": {"+1": {"HSE06": -0.08, "HISS": -0.06, "TASK": -0.05, "r²SCAN": -0.03}, "0": {"HSE06": 1.64, "HISS": 1.73, "TASK": 1.58, "r²SCAN": 1.51}, "−1": {"HSE06": 0.24, "HISS": 0.28, "TASK": 0.48, "r²SCAN": 0.31}}, "charge_states": [{"charge": "+2", "formation_energy_eV": {"HSE06": -1.34, "HISS": -2.18, "r²SCAN": 0.49}, "in_HSE06": {"net_spin_moment_mu_B": 0, "atoms": [{"atom": "Hf16", "bonds_angstrom": {"O52": 2.005, "O98": 2.037, "O88": 2.064, "O77": 2.12, "O116": 2.206, "O62": 2.232}, "iao_charge": 1.55, "iao_charge_in_the_clean_stack": 1.57}, {"atom": "Hf12", "bonds_angstrom": {"O84": 1.98, "O127": 2.039, "O75": 2.051, "O92": 2.061, "O62": 2.268, "O113": 2.335, "O56": 2.356}, "iao_charge": 1.52, "iao_charge_in_the_clean_stack": 1.54}, {"atom": "Hf7", "bonds_angstrom": {"O132": 1.969, "O147": 1.998, "O127": 2.007, "O91": 2.12, "O116": 2.152, "O246": 2.284}, "iao_charge": 1.5, "iao_charge_in_the_clean_stack": 1.52}, {"atom": "Hf1", "bonds_angstrom": {"O123": 2.002, "O133": 2.045, "O147": 2.051, "O249": 2.076, "O221": 2.086, "O113": 2.19}, "iao_charge": 1.57, "iao_charge_in_the_clean_stack": 1.59}], "distances_across_the_defect_angstrom": {"Hf7–Hf1": 3.48, "Hf12–Hf7": 3.64, "Hf16–Hf7": 3.77, "Hf16–Hf12": 4.0, "Hf16–Hf1": 4.05, "Hf12–Hf1": 4.13}, "new_bonds_angstrom": {"Hf12–O56": 2.36}, "largest_move_of_a_host_atom_angstrom": {"within 5 Å": 0.44, "beyond": 0.22}, "localised_orbitals": [{"eV": 4.98, "spin": "both", "filling": 0.0, "share_on_the_near_atoms": 0.78, "largest_shares": {"Hf16": 0.15, "Hf7": 0.1, "Hf1": 0.09, "O62": 0.07}}], "included_correction_for_periodic_images_eV": 0.17, "near_atoms_angstrom": {"Hf7": [-0.83, 1.6, -1.29], "O113": [-0.98, -2.01, -0.17], "O116": [1.03, 1.99, -0.28], "Hf16": [1.65, 0.71, 1.41], "O127": [-2.22, 0.4, -0.46], "Hf1": [0.51, -1.59, -1.72], "O62": [-0.3, 0.19, 2.38], "O147": [0.27, 0.34, -2.38], "Hf12": [-2.13, -0.61, 1.3], "O123": [2.18, -1.46, -0.62], "O88": [1.66, -1.29, 1.9], "O91": [-1.25, 2.91, 0.32], "O98": [3.37, 0.76, 0.33], "O77": [0.89, 2.46, 2.34], "O75": [-1.37, -2.14, 2.44], "O221": [-1.25, -1.76, -2.82], "O84": [-2.97, 1.08, 1.91], "O246": [-2.43, 1.02, -2.81], "O92": [-3.55, -1.77, 0.38], "O249": [1.65, -1.49, -3.45], "O132": [-0.88, 3.0, -2.66], "O52": [2.78, 0.93, 3.05], "O133": [0.67, -3.55, -2.27], "O56": [-3.78, -1.23, 2.87]}}, "change of HSE06's formation energy in a cell of twice the area, eV": 0.04}, {"charge": "+1", "formation_energy_eV": {"HSE06": 2.46, "HISS": 2.24, "r²SCAN": 3.48}, "in_HSE06": {"net_spin_moment_mu_B": 1, "atoms": [{"atom": "Hf16", "bonds_angstrom": {"O98": 2.046, "O52": 2.073, "O88": 2.095, "O77": 2.125, "O116": 2.228, "O62": 2.254}, "iao_charge": 1.46, "iao_charge_in_the_clean_stack": 1.57}, {"atom": "Hf12", "bonds_angstrom": {"O84": 2.006, "O127": 2.024, "O75": 2.077, "O92": 2.129, "O62": 2.196, "O113": 2.242}, "iao_charge": 1.41, "iao_charge_in_the_clean_stack": 1.54}, {"atom": "Hf7", "bonds_angstrom": {"O132": 1.989, "O147": 2.01, "O127": 2.027, "O91": 2.122, "O116": 2.174, "O246": 2.335}, "iao_charge": 1.41, "iao_charge_in_the_clean_stack": 1.52}, {"atom": "Hf1", "bonds_angstrom": {"O123": 2.004, "O147": 2.066, "O133": 2.08, "O221": 2.087, "O249": 2.09, "O113": 2.19}, "iao_charge": 1.5, "iao_charge_in_the_clean_stack": 1.59}], "distances_across_the_defect_angstrom": {"Hf7–Hf1": 3.36, "Hf12–Hf7": 3.38, "Hf16–Hf7": 3.63, "Hf16–Hf12": 3.64, "Hf12–Hf1": 3.83, "Hf16–Hf1": 3.88}, "largest_move_of_a_host_atom_angstrom": {"within 5 Å": 0.17, "beyond": 0.15}, "hirshfeld_spins": {"Hf12": 0.21, "Hf16": 0.2, "Hf7": 0.18, "Hf1": 0.12}, "hyperfine_couplings_MHz": [{"atom": "Hf16", "isotope": "Hf-177", "isotropic": 75.8, "principal_values": [65.4, 68.8, 93.3]}, {"atom": "Hf12", "isotope": "Hf-177", "isotropic": 58.6, "principal_values": [51.2, 55.2, 69.2]}, {"atom": "Hf7", "isotope": "Hf-177", "isotropic": 18.9, "principal_values": [8.6, 11.2, 37.0]}, {"atom": "O113", "isotope": "O-17", "isotropic": -18.1, "principal_values": [-27.8, -13.4, -13.3]}], "localised_orbitals": [{"eV": 2.59, "spin": "up", "filling": 1.0, "share_on_the_near_atoms": 0.88, "largest_shares": {"Hf12": 0.16, "Hf16": 0.15, "Hf7": 0.13, "Hf1": 0.08}}, {"eV": 4.57, "spin": "down", "filling": 0.0, "share_on_the_near_atoms": 0.86, "largest_shares": {"Hf12": 0.17, "Hf16": 0.15, "Hf7": 0.13, "Hf1": 0.1}}, {"eV": 5.74, "spin": "up", "filling": 0.0, "share_on_the_near_atoms": 0.71, "largest_shares": {"Hf16": 0.17, "Hf12": 0.1, "Hf7": 0.09, "Hf1": 0.09}}], "included_correction_for_periodic_images_eV": 0.04, "near_atoms_angstrom": {"Hf16": [1.56, 0.69, 1.32], "Hf7": [-0.81, 1.56, -1.28], "Hf12": [-1.86, -0.53, 1.15], "O113": [-0.98, -2.09, -0.21], "Hf1": [0.51, -1.5, -1.7], "O116": [1.06, 2.1, -0.33], "O127": [-2.34, 0.44, -0.56], "O62": [-0.29, 0.18, 2.51], "O147": [0.29, 0.39, -2.5], "O123": [2.21, -1.5, -0.65], "O88": [1.6, -1.33, 1.87], "O91": [-1.25, 2.87, 0.33], "O98": [3.35, 0.75, 0.33], "O77": [0.86, 2.44, 2.31], "O75": [-1.42, -2.12, 2.41], "O221": [-1.25, -1.72, -2.8], "O84": [-2.95, 0.97, 1.9], "O246": [-2.45, 1.02, -2.86], "O92": [-3.47, -1.74, 0.45], "O132": [-0.83, 2.98, -2.68], "O249": [1.66, -1.47, -3.44], "O52": [2.72, 0.9, 3.03], "O133": [0.66, -3.5, -2.26]}}, "change of HSE06's formation energy in a cell of twice the area, eV": 0.01}, {"charge": "0", "formation_energy_eV": {"HSE06": 6.17, "HISS": 6.62, "r²SCAN": 6.44}, "in_HSE06": {"net_spin_moment_mu_B": 0, "atoms": [{"atom": "Hf16", "bonds_angstrom": {"O98": 2.064, "O77": 2.131, "O88": 2.132, "O52": 2.178, "O116": 2.212, "O62": 2.242}, "iao_charge": 1.39, "iao_charge_in_the_clean_stack": 1.57}, {"atom": "Hf12", "bonds_angstrom": {"O127": 2.025, "O84": 2.055, "O75": 2.102, "O62": 2.178, "O92": 2.207, "O113": 2.213}, "iao_charge": 1.28, "iao_charge_in_the_clean_stack": 1.54}, {"atom": "Hf7", "bonds_angstrom": {"O147": 2.026, "O127": 2.031, "O132": 2.039, "O91": 2.121, "O116": 2.191, "O246": 2.354}, "iao_charge": 1.32, "iao_charge_in_the_clean_stack": 1.52}, {"atom": "Hf1", "bonds_angstrom": {"O123": 2.008, "O147": 2.074, "O221": 2.083, "O249": 2.127, "O133": 2.163, "O113": 2.197}, "iao_charge": 1.42, "iao_charge_in_the_clean_stack": 1.59}], "distances_across_the_defect_angstrom": {"Hf12–Hf7": 3.23, "Hf7–Hf1": 3.23, "Hf16–Hf12": 3.42, "Hf16–Hf7": 3.49, "Hf12–Hf1": 3.62, "Hf16–Hf1": 3.7}, "largest_move_of_a_host_atom_angstrom": {"within 5 Å": 0.09, "beyond": 0.05}, "localised_orbitals": [{"eV": 2.96, "spin": "both", "filling": 1.0, "share_on_the_near_atoms": 0.89, "largest_shares": {"Hf12": 0.19, "Hf16": 0.18, "Hf7": 0.15, "Hf1": 0.12}}, {"eV": 5.86, "spin": "both", "filling": 0.0, "share_on_the_near_atoms": 0.76, "largest_shares": {"Hf16": 0.17, "Hf7": 0.13, "Hf12": 0.12, "Hf1": 0.08}}], "included_correction_for_periodic_images_eV": 0.0, "near_atoms_angstrom": {"Hf16": [1.47, 0.69, 1.24], "Hf12": [-1.73, -0.51, 1.08], "Hf7": [-0.82, 1.53, -1.25], "Hf1": [0.48, -1.41, -1.64], "O113": [-1.0, -2.16, -0.21], "O116": [1.07, 2.17, -0.35], "O127": [-2.41, 0.47, -0.56], "O62": [-0.28, 0.17, 2.55], "O147": [0.27, 0.43, -2.57], "O88": [1.58, -1.35, 1.86], "O123": [2.24, -1.55, -0.67], "O91": [-1.26, 2.87, 0.33], "O98": [3.32, 0.74, 0.33], "O77": [0.84, 2.43, 2.29], "O221": [-1.26, -1.69, -2.74], "O75": [-1.43, -2.11, 2.41], "O84": [-2.91, 0.95, 1.91], "O92": [-3.46, -1.73, 0.45], "O246": [-2.46, 1.02, -2.86], "O249": [1.66, -1.43, -3.41], "O132": [-0.82, 2.99, -2.68], "O52": [2.71, 0.89, 3.02], "O133": [0.62, -3.47, -2.26]}}, "change of HSE06's formation energy in a cell of twice the area, eV": 0.0}, {"charge": "−1", "formation_energy_eV": {"HSE06": 11.51, "HISS": 12.72, "r²SCAN": 10.92}, "in_HSE06": {"net_spin_moment_mu_B": 1, "atoms": [{"atom": "Hf16", "bonds_angstrom": {"O98": 2.127, "O88": 2.152, "O77": 2.153, "O116": 2.208, "O62": 2.218, "O52": 2.258}, "iao_charge": 1.26, "iao_charge_in_the_clean_stack": 1.57}, {"atom": "Hf12", "bonds_angstrom": {"O127": 2.025, "O84": 2.067, "O75": 2.131, "O62": 2.185, "O113": 2.211, "O92": 2.262}, "iao_charge": 1.22, "iao_charge_in_the_clean_stack": 1.54}, {"atom": "Hf7", "bonds_angstrom": {"O127": 2.039, "O147": 2.065, "O132": 2.106, "O116": 2.148, "O91": 2.175, "O246": 2.453}, "iao_charge": 1.2, "iao_charge_in_the_clean_stack": 1.52}, {"atom": "Hf1", "bonds_angstrom": {"O123": 2.015, "O221": 2.07, "O147": 2.087, "O249": 2.128, "O133": 2.243, "O113": 2.248}, "iao_charge": 1.37, "iao_charge_in_the_clean_stack": 1.59}], "distances_across_the_defect_angstrom": {"Hf12–Hf7": 3.12, "Hf7–Hf1": 3.14, "Hf16–Hf12": 3.28, "Hf16–Hf7": 3.32, "Hf12–Hf1": 3.6, "Hf16–Hf1": 3.62}, "largest_move_of_a_host_atom_angstrom": {"within 5 Å": 0.16, "beyond": 0.11}, "hirshfeld_spins": {"Hf7": 0.23, "Hf16": 0.22, "Hf12": 0.15, "Hf1": 0.12}, "hyperfine_couplings_MHz": [{"atom": "Hf1", "isotope": "Hf-177", "isotropic": 61.6, "principal_values": [53.9, 58.9, 72.1]}, {"atom": "Hf16", "isotope": "Hf-177", "isotropic": -35.7, "principal_values": [-46.2, -37.0, -23.9]}, {"atom": "Hf12", "isotope": "Hf-177", "isotropic": 33.5, "principal_values": [24.4, 31.3, 44.8]}, {"atom": "Hf7", "isotope": "Hf-177", "isotropic": -20.8, "principal_values": [-30.0, -22.6, -9.8]}], "localised_orbitals": [{"eV": 2.78, "spin": "up", "filling": 1.0, "share_on_the_near_atoms": 0.89, "largest_shares": {"Hf16": 0.19, "Hf12": 0.19, "Hf7": 0.17, "Hf1": 0.12}}, {"eV": 3.15, "spin": "down", "filling": 1.0, "share_on_the_near_atoms": 0.9, "largest_shares": {"Hf16": 0.2, "Hf12": 0.19, "Hf7": 0.17, "Hf1": 0.13}}, {"eV": 4.78, "spin": "up", "filling": 1.0, "share_on_the_near_atoms": 0.89, "largest_shares": {"Hf16": 0.19, "Hf7": 0.18, "Hf12": 0.13, "Hf1": 0.12}}, {"eV": 6.1, "spin": "down", "filling": 0.0, "share_on_the_near_atoms": 0.41, "largest_shares": {"Hf16": 0.09, "Hf7": 0.08, "Hf12": 0.07, "Hf1": 0.05}}, {"eV": 6.12, "spin": "down", "filling": 0.0, "share_on_the_near_atoms": 0.36, "largest_shares": {"Hf16": 0.08, "Hf7": 0.07, "Hf12": 0.06, "Hf49": 0.05}}, {"eV": 6.28, "spin": "up", "filling": 0.0, "share_on_the_near_atoms": 0.36, "largest_shares": {"Hf1": 0.08, "Hf16": 0.08, "Hf7": 0.04, "Hf42": 0.04}}], "included_correction_for_periodic_images_eV": 0.05, "near_atoms_angstrom": {"Hf16": [1.37, 0.69, 1.21], "Hf7": [-0.78, 1.48, -1.19], "Hf12": [-1.69, -0.47, 1.07], "Hf1": [0.5, -1.35, -1.66], "O113": [-0.99, -2.16, -0.18], "O116": [1.07, 2.21, -0.36], "O127": [-2.43, 0.48, -0.55], "O62": [-0.26, 0.15, 2.61], "O147": [0.23, 0.46, -2.67], "O88": [1.55, -1.36, 1.84], "O123": [2.26, -1.63, -0.72], "O91": [-1.29, 2.98, 0.31], "O98": [3.29, 0.75, 0.3], "O221": [-1.26, -1.69, -2.69], "O77": [0.8, 2.45, 2.3], "O75": [-1.43, -2.09, 2.43], "O84": [-2.9, 0.96, 1.93], "O92": [-3.47, -1.72, 0.45], "O246": [-2.49, 0.99, -2.88], "O249": [1.67, -1.43, -3.43], "O132": [-0.84, 3.0, -2.65], "O52": [2.71, 0.9, 3.02], "O133": [0.56, -3.49, -2.32]}}, "change of HSE06's formation energy in a cell of twice the area, eV": 0.0}, {"charge": "−2", "formation_energy_eV": {"HSE06": 17.1, "HISS": 19.1, "r²SCAN": 15.71}, "in_HSE06": {"net_spin_moment_mu_B": 0, "atoms": [{"atom": "Hf16", "bonds_angstrom": {"O98": 2.076, "O77": 2.123, "O88": 2.153, "O116": 2.184, "O62": 2.217, "O52": 2.227}, "iao_charge": 1.33, "iao_charge_in_the_clean_stack": 1.57}, {"atom": "Hf12", "bonds_angstrom": {"O84": 2.127, "O92": 2.16, "O75": 2.202, "O113": 2.217, "O127": 2.257, "O62": 2.267}, "iao_charge": 1.03, "iao_charge_in_the_clean_stack": 1.54}, {"atom": "Hf7", "bonds_angstrom": {"O147": 2.058, "O127": 2.061, "O132": 2.126, "O116": 2.208, "O91": 2.211, "O246": 2.339}, "iao_charge": 1.12, "iao_charge_in_the_clean_stack": 1.52}, {"atom": "Hf1", "bonds_angstrom": {"O221": 2.042, "O123": 2.062, "O147": 2.094, "O113": 2.19, "O249": 2.204, "O133": 2.305}, "iao_charge": 1.26, "iao_charge_in_the_clean_stack": 1.59}], "distances_across_the_defect_angstrom": {"Hf12–Hf7": 3.0, "Hf7–Hf1": 3.07, "Hf12–Hf1": 3.33, "Hf16–Hf12": 3.33, "Hf16–Hf7": 3.41, "Hf16–Hf1": 3.66}, "new_bonds_angstrom": {"Hf18–O127": 2.23}, "largest_move_of_a_host_atom_angstrom": {"within 5 Å": 0.7, "beyond": 0.25}, "localised_orbitals": [{"eV": 3.06, "spin": "both", "filling": 1.0, "share_on_the_near_atoms": 0.89, "largest_shares": {"Hf12": 0.22, "Hf7": 0.18, "Hf1": 0.16, "Hf16": 0.15}}, {"eV": 4.85, "spin": "both", "filling": 1.0, "share_on_the_near_atoms": 0.81, "largest_shares": {"Hf12": 0.21, "Hf7": 0.16, "Hf1": 0.11, "Hf16": 0.07}}, {"eV": 6.17, "spin": "both", "filling": 0.0, "share_on_the_near_atoms": 0.57, "largest_shares": {"Hf12": 0.14, "Hf16": 0.12, "Hf7": 0.07, "Hf1": 0.05}}], "included_correction_for_periodic_images_eV": 0.21, "near_atoms_angstrom": {"Hf12": [-1.65, -0.48, 0.91], "Hf16": [1.44, 0.72, 1.25], "Hf7": [-0.81, 1.5, -1.19], "Hf1": [0.38, -1.3, -1.61], "O113": [-0.91, -2.29, -0.14], "O116": [1.1, 2.19, -0.33], "O62": [-0.26, 0.18, 2.57], "O147": [0.27, 0.52, -2.64], "O123": [2.2, -1.56, -0.69], "O88": [1.6, -1.33, 1.88], "O127": [-2.64, 1.14, -0.31], "O91": [-1.18, 3.05, 0.34], "O98": [3.3, 0.7, 0.35], "O77": [0.85, 2.47, 2.31], "O75": [-1.44, -2.08, 2.41], "O221": [-1.25, -1.75, -2.76], "O84": [-2.88, 0.84, 2.03], "O92": [-3.43, -1.57, 0.37], "O246": [-2.41, 0.94, -2.8], "O249": [1.65, -1.4, -3.4], "O132": [-0.88, 3.05, -2.65], "O52": [2.74, 0.92, 3.05], "O133": [0.56, -3.48, -2.32]}}, "change of HSE06's formation energy in a cell of twice the area, eV": -0.05, "higher_forms_without_the_electronic_search": {"r²SCAN": [{"eV_higher": 0.04, "net_spin_moment_mu_B": 0}, {"eV_higher": 0.28, "net_spin_moment_mu_B": 0, "new_bonds_angstrom": {"Hf27–O84": 2.28}}]}}], "to_add_to_HSE06's_formation_energies_eV": {"with O from orthorhombic HfO₂ that is in equilibrium with the element Hf": -5.42}, "agreement_of_the_functionals": {"formation_energies_of_one_sign": "4 of 5"}, "run_times": ["r²SCAN relaxation in our DFT code, 16 runs (284 to 285 atoms): 126 to 1,167 s each on 16 vCPUs (AMD EPYC, Intel Xeon, Intel Xeon 6975P-C, Intel Xeon Platinum 8259CL).", "search of the defect's forms with the learned potential PET-MAD, 2 runs (284 atoms): 299 to 424 s each on 16 vCPUs (AMD EPYC).", "r²SCAN single point with a search for lower states in our DFT code, 6 runs (284 to 285 atoms): 285 to 1,214 s each on 16 vCPUs (AMD EPYC, Intel Xeon).", "r²SCAN rough single points on the proposed forms in our DFT code, 2 runs (284 atoms): 122 to 160 s each on 16 vCPUs (AMD EPYC).", "relaxations with a learned potential, and not DFT, 10 runs (284 atoms): 7 to 12 s each on one shared H100.", "r²SCAN relaxation in our DFT code, 4 runs (284 to 285 atoms): 13 to 22 s each on one H100.", "HSE06 relaxation in our DFT code (285 atoms): 463 s on 32 vCPUs (AMD EPYC).", "HSE06 single point with a search for lower states in our DFT code (285 atoms): 61 s on one H200.", "HSE06 relaxation in our DFT code, 12 runs (284 to 570 atoms): 21 to 149 s each on one H100.", "HSE06 single point with a search for lower states in our DFT code, 13 runs (284 atoms): 55 to 158 s each on one H100.", "HISS single point with a search for lower states in our DFT code, 5 runs (284 atoms): 72 to 106 s each on one H100.", "HISS single point with a search for lower states in our DFT code (285 atoms): 80 s on one H200.", "TASK single point with a search for lower states in our DFT code, 5 runs (284 atoms): 19 to 42 s each on one H100.", "TASK single point with a search for lower states in our DFT code (285 atoms): 379 s on 16 vCPUs (AMD EPYC)."]}